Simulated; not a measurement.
{"formula": "ZrZn2", "space_group": "Fd-3m", "property": "sound speeds, the Debye temperature, and rough estimates of the thermal conductivity", "method": {"name": "Christoffel's equation for sound, starting from the crystal as relaxed in r²SCAN+D3", "program": "dft", "run_in": "r²SCAN+D3", "by_quantity": ["Debye temperature, longitudinal speed of sound, transverse speed of sound: r²SCAN+D3, from the elastic constants"], "in_general": "The elastic constants, from strained cells in the ground state's own method, give the speeds and the Debye temperature. Cahill's model gives the conductivity of a glass, and Slack's formula a rough one for the crystal, with no scattering calculated and the anharmonicity guessed from Poisson's ratio. In our test on 51 measured crystals, with r²SCAN's elastic constants, Slack's was typically off by a factor of 2.6, either way. The ground state's own program gives the stresses. Our own scripts fit the elastic constants to them, and apply the published formulas."}, "values": {"longitudinal_sound_speed_of_a_polycrystal_in_km/s": 5.41, "shear_sound_speed_of_a_polycrystal_in_km/s": 3.19, "Debye_mean_of_the_sound_speeds_in_km/s": 3.54, "highest_sound_speed_in_any_direction_in_km/s": 5.45, "lowest_sound_speed_in_any_direction_in_km/s": 3.12, "acoustic_impedance_of_a_polycrystal_in_MRayl": 40.9, "Debye_temperature_from_the_elastic_constants_in_K": 416, "least_lattice_thermal_conductivity_at_300_K_by_Cahill's_model_in_W/(m_K)": 0.91, "lattice_thermal_conductivity_at_300_K_by_Slack's_formula_in_W/(m_K)": null}, "structure": {"origin_choice": 2, "cell": {"a": 7.305}, "sites": [["Zr", "8a", 0.125, 0.125, 0.125], ["Zn", "16d", 0.5, 0.5, 0.5]], "relaxed_in": "r²SCAN+D3", "starting_structure": "a measured one from the Crystallography Open Database"}, "notes_on_the_results": {"notes": ["Sound, from the elastic constants by the DFT code's r²SCAN+D3: in a polycrystal 5.41 km/s lengthwise and 3.19 in shear, from a bulk modulus of 119 GPa, a shear modulus of 77.1 GPa and a density of 7.56 g/cm³. Its acoustic impedance is 40.9 MRayl.", "The three waves' speeds in km/s are 5.35, 3.24 and 3.24 along a. Over all directions they range from 3.12 to 5.45.", "Debye temperature: 416 K, from a mean speed of 3.54 km/s, which is over the single crystal's directions and weights the slowest waves most.", "Cahill's model gives 0.91 W/(m K) at 300 K for the conductivity that its lattice would have as a glass, which is roughly the least that it could have.", "In r²SCAN+D3 it is a metal, whose electrons carry and scatter heat, so Slack's estimate is left out."]}, "run_times": {"this_calculation": ["r²SCAN+D3 relaxation in a fixed cell for the elastic constants, 3 runs (6 atoms, 13×13×13 k-mesh, spin-polarised): from 18 s (1 step) to 2.0 min (3 steps) on 16 vCPUs (Intel Xeon), summing to 4.2 min."]}}